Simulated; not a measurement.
{"formula": "SrGe4O9", "space_group": "P321", "property": "core-level binding energy in X-ray photoemission", "of": {"line": "O 1s"}, "method": {"name": "HSE06 without the valence electrons' spin–orbit coupling, with a core electron taken out of one atom in a supercell of 84 atoms, and the valence electrons relaxed (ΔSCF)", "program": "dft", "known_error": "In our tests without moments, this calculation in HSE06 missed 25 measured lines of B to Ti by 0.45 eV on average, mostly on the low side."}, "notes": ["The hole leaves the supercell charged. The DFT code adds 0.63 eV for its periodic images, with the electrons' permittivity of 3.2 that it gives in r²SCAN.", "Counted from the valence band's top, an energy tells as much of that top as of the atom's charge, and a spectrum that is counted from the Fermi level would lie higher.", "The sites of O are numbered as the structure lists them, and a value without a site is the mean over its atoms.", "The energies are the calculation's own, with no measured line to set their scale. In the supercell, the DFT code's search for a lower state of the electrons was off. Satellites, vibrations and surfaces are left out.", "The remaining notes are on the crystal's structure and ground state.", "The gap in r²SCAN is typically 20 to 30% too narrow, by our tests."], "structure": {"cell": {"a": 11.376, "c": 4.77}, "sites": [["Sr", "3e", 0.3273, 0, 0], ["Ge", "1a", 0, 0, 0], ["Ge", "2d", "1/3", "2/3", 0.1077], ["Ge", "3f", 0.8204, 0, 0.5], ["Ge", "6g", 0.1499, 0.659, 0.6008], ["O", "3f", 0.5111, 0, 0.5], ["O", "6g", 0.0608, 0.1545, 0.237], ["O", "6g", 0.1101, 0.785, 0.7057], ["O", "6g", 0.1799, 0.5776, 0.8787], ["O", "6g", 0.2499, 0.5106, 0.3287]], "relaxed_in": "r²SCAN", "starting_structure": "a measured one from the Crystallography Open Database"}, "values": {"binding_energy_from_the_valence_band_top_eV": 527.08, "binding_energy_from_the_valence_band_top_by_site_eV": {"O1": 527.37, "O2": 526.98, "O3": 527.48, "O4": 526.92, "O5": 526.79}, "counted_from": "the valence band's top"}, "ground_state": {"method": "r²SCAN", "program": "dft", "energy_above_hull_meV_per_atom": 0, "magnetic_order": "none"}, "notes_on_the_results": {"notes": ["The same calculation in plain r²SCAN gives a mean of 528.58 eV. Part of that difference is the core's own, and alike in all of the element's crystals."]}, "run_times": {"this_property": ["HSE06 single point (42 atoms, 18 k-points): 51 s on 16 vCPUs (AMD EPYC).", "r²SCAN DFPT permittivity and Born charges with their ground state (42 atoms, 20 k-points, 20-point k-mesh for the density and further k-points of its own for the field's response): 41 s on 16 vCPUs (AMD EPYC).", "pydefect, image-charge correction: 2 s on 4 vCPUs (AMD EPYC).", "HSE06 ΔSCF core-level binding energy from a ground state and a spin-polarised core-hole run, 5 runs (84 atoms, 9 k-points): 33 to 77 min each on 32 vCPUs (AMD EPYC), summing to 4.7 h.", "r²SCAN single point (42 atoms, 18 k-points): 19 s on 4 vCPUs (Intel Xeon).", "r²SCAN ΔSCF core-level binding energy from a ground state and a spin-polarised core-hole run, 5 runs (84 atoms, 9 k-points): 1.9 to 3.2 min each on 16 vCPUs (AMD EPYC), summing to 13 min.", "Together these used 153 vCPU-hours."]}}